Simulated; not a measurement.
{"formula": "SiTe2", "space_group": "Ibam", "property": "infrared spectrum", "method": {"name": "r²SCAN+rVV10, from the harmonic vibrations at Γ and the Born charges, with the response to a field in r²SCAN", "program": "dft", "known_error": "In our tests of r²SCAN on 200 measured infrared and Raman lines of 41 crystals, half of the frequencies were within 1.6% and nine in ten within 7%, soft ones worst, but no intensity was compared with a measurement."}, "notes": ["Only a few kinds of bond are examined in naming a mode's motion, so it may also stretch others.", "The lines are at their harmonic, transverse frequencies. Stability away from Γ wasn't calculated. Intensities are areas, averaged over directions and for a mole of the formula as it's written. A relative one has the largest as 100, and is null where symmetry forbids the line. Brackets give the direction of the field that is absorbed. Only the main shares of the kinetic energy are given.", "The remaining notes are on the crystal's structure and ground state.", "The ground state's two gaps alone don't show whether spin–orbit coupling has inverted the bands.", "With spin–orbit coupling a gap in r²SCAN+rVV10 is usually too narrow, unless the bands are inverted, so it needn't be nearer the real one than the gap without."], "caution": "Some of these results are doubtful; see the notes after them.", "structure": {"cell": {"a": 6.791, "b": 9.486, "c": 6.438}, "sites": [["Si", "4a", 0, 0, 0.25], ["Te", "8j", 0.2185, 0.1326, 0]], "relaxed_in": "r²SCAN+rVV10", "starting_structure": "a calculated one from the Alexandria database"}, "values": {"infrared_active_lines": 5, "strongest_line_cm-1": 325, "its_intensity_km_per_mol": 700, "total_intensity_km_per_mol": 833, "highest_polar_longitudinal_frequency_cm-1": 391, "lines": [{"frequency_cm-1": 45, "symmetry": "B1g", "relative_intensity": null, "raman_active": true, "kinetic_energy": "Te 100%"}, {"frequency_cm-1": 63, "symmetry": "Ag", "relative_intensity": null, "raman_active": true, "kinetic_energy": "Te 100%"}, {"frequency_cm-1": 71, "symmetry": "B3u (∥ a)", "relative_intensity": 0, "raman_active": false, "kinetic_energy": "Te 96%"}, {"frequency_cm-1": 78, "symmetry": "B3g", "relative_intensity": null, "raman_active": true, "kinetic_energy": "Te 89%"}, {"frequency_cm-1": 79, "symmetry": "B2g", "relative_intensity": null, "raman_active": true, "kinetic_energy": "Te 88%"}, {"frequency_cm-1": 84, "symmetry": "B2u (∥ b)", "relative_intensity": 0, "raman_active": false, "kinetic_energy": "Te 93%"}, {"frequency_cm-1": 126, "symmetry": "B1g", "relative_intensity": null, "raman_active": true, "kinetic_energy": "Te 93%"}, {"frequency_cm-1": 137, "symmetry": "Au", "relative_intensity": null, "raman_active": false, "kinetic_energy": "Te 100%"}, {"frequency_cm-1": 160, "symmetry": "Ag", "relative_intensity": null, "raman_active": true, "kinetic_energy": "Te 100%"}, {"frequency_cm-1": 294, "symmetry": "B2g", "relative_intensity": null, "raman_active": true, "kinetic_energy": "Si 88%", "motion": "stretches Si–Te"}, {"frequency_cm-1": 311, "symmetry": "B3g", "relative_intensity": null, "raman_active": true, "kinetic_energy": "Si 89%", "motion": "stretches Si–Te"}, {"frequency_cm-1": 325, "symmetry": "B1u (∥ c)", "relative_intensity": 100, "raman_active": false, "kinetic_energy": "Si 90%", "motion": "stretches Si–Te"}, {"frequency_cm-1": 354, "symmetry": "B2u (∥ b)", "relative_intensity": 8, "raman_active": false, "kinetic_energy": "Si 84%, Te 16%", "motion": "stretches Si–Te"}, {"frequency_cm-1": 383, "symmetry": "B3u (∥ a)", "relative_intensity": 11, "raman_active": false, "kinetic_energy": "Si 86%", "motion": "stretches Si–Te"}, {"frequency_cm-1": 411, "symmetry": "B1g", "relative_intensity": null, "raman_active": true, "kinetic_energy": "Si 93%", "motion": "stretches Si–Te"}]}, "ground_state": {"method": "r²SCAN+rVV10", "program": "dft", "energy_above_hull_meV_per_atom": 32, "magnetic_order": "none"}, "notes_on_the_results": {"notes": ["By symmetry, the optical modes are 2Ag + 3B1g + 2B2g + 2B3g, seen in Raman spectra alone; B1u + 2B2u + 2B3u, seen in infrared spectra alone; and Au, seen in neither.", "The Born charges, as means over directions and each element's atoms, are 2.29 for Si and −1.14 for Te. A line's dipole needn't follow from the mean Born charges, since their principal values run from 1.17 to 4.26 for Si and from −2.13 to −0.45 for Te.", "Spin–orbit coupling may invert the bands, and these values, which leave it out, could then be far off.", "The remaining notes are on the crystal's structure and ground state.", "The crystal's relaxation moved far from the starting structure.", "The crystal lies 32 meV per atom above another structure of this formula, one built by analogy with a form of SiS₂, in space group P2_1/c, whose strongest bonds, judged by their lengths, form a three-dimensional network.", "In r²SCAN+rVV10, a gap as narrow as this crystal's is often half the real one, or less."]}, "run_times": {"this_property": ["r²SCAN+rVV10 finite-difference Γ-point phonons with their ground state (6 atoms, 192 k-points): 25 s on 16 vCPUs (AMD EPYC).", "r²SCAN DFPT permittivity and Born charges with their ground state (6 atoms, 192 k-points, further k-points of its own for the field's response): 43 s on 16 vCPUs (AMD EPYC).", "Together these used 18 vCPU-minutes."]}}